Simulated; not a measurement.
{"title": "Diffusion of Ag through Nb₄N₃, by Nb vacancies", "series": ["Ag in conducting nitrides, on a metal's site", "Guests in Nb₄N₃, on the Nb site"], "method": "Plane-wave PAW DFT in our DFT code, in a neutral periodic cell of the ideal crystal, of fixed size, at 0 K, with no zero-point energy or spin–orbit coupling. The learned potentials PET-MAD-S 1.6 and PET-OMat-S 1.0 proposed starting structures, and give none of the values. r²SCAN relaxed them with quicker settings: a 2×2×2 k-mesh, a smearing of 0.2 eV, coarser grids, larger cores for a host's late metals, and plane waves that fade out around 390 eV. r²SCAN's energies are single points at those structures, on a 6×6×6 mesh (interpolated from a coarser one) with that cutoff at 510 eV and a search for lower electronic and magnetic states, and are extrapolated from a smearing of 0.1 eV to none. PBEsol, RPBE and optB86b-vdW gave single points on the coarse mesh, with spin only where r²SCAN has moments and with those structures stretched to each one's own lattice, and take r²SCAN's correction for the mesh. ", "search": "As the barrier was high, each potential led a search of its own. In the one that is kept, the potential found 32 forms and tried 155 paths between them. Over both, r²SCAN made 50 relaxations, screened the saddles that could matter by single points, and made 34 climbing-image elastic bands, from bent starts. No saddle's vibrations were calculated. The search allows one vacancy, within 5.5 Å of the guest, and at most one host atom on a wrong site, so it leaves out clusters of vacancies. This is diffusion through the perfect lattice, while in a real film grain boundaries are often much faster.", "definitions": "The migration barrier is the highest saddle of the lowest path found on which the guest can travel without end, over the defect's lowest form. The pair has to travel as a whole, so the vacancy must also get round the guest, or leave it and come back. A binding energy is positive where the two attract. The activation energies are the highest saddle over the lone guest on its site, with and without the cost of making the vacancy, and hold at low temperature while few guests are paired. But where a vacancy costs less than the binding energy, most guests on these sites are paired in equilibrium, so the one with equilibrium vacancies counts from the pair, and equals the migration barrier. Clusters aren't allowed for. A guest that prefers another sort of site has to pay that difference too. A removed host atom goes to a reservoir at either of two limits. Each is where the host meets that pure element (body-centred cubic Nb; N₂ gas) or, if that comes first, where the other element's vacancies cost nothing. Each method has its own limits, which are named as in r²SCAN. These are outer bounds, which ignore antisites, the host's other compounds and any that the guest would form. A relaxation volume is by how much the defect would swell the crystal at a fixed shape (which the bulk modulus also assumes), and directions are on the conventional cell's three axes.", "known_errors": "Against measurements, the main method's activation energies with equilibrium vacancies, taken at a pure element's chemical potential or midway between the two and not at these records' narrower limits, were 51% off on average (2.25 eV, and at worst 101% too high, for Mo in MoSi₂) for 10 cases in TiC, ZrC, NbC, NiAl, MoSi₂, TiSi₂, CoSi₂ and TiN, and 9 were too high. That misses our mark for the values. The other functionals erred alike. The cell's size and the search's limits explain a part. The rest, which wasn't tested, is probably that real samples are off stoichiometry, and diffuse by clusters of defects or along boundaries. So diffusion in a real film may be many decades faster. The barrier wasn't checked apart from the other terms. In tests, a final mesh 1.6 times as dense moved 9 barriers by 0.01 eV on average (0.4% of their size, and 0.03 eV at most), and 21 vacancies' formation energies by 0.03 eV on average (1.4% of their size, and 0.13 eV at most). Cells of twice the size moved 14 barriers by 0.09 eV on average (3.0% of their size, and 0.39 eV at most), and 12 vacancies' formation energies by 0.07 eV on average (2.3% of their size, and 0.29 eV at most). VASP in our DFT code's place moved 7 barriers by 0.01 eV on average (0.3% of their size, and 0.02 eV at most), and 4 vacancies' formation energies by 0.01 eV on average (0.3% of their size, and 0.02 eV at most). The search can miss a lower path or form. Of 53 routes that a test searched again, twice as hard and with other potentials, 4 ended with a saddle or a resting form over 0.1 eV lower, and 2 with one that much higher, by up to 23% of the barrier. Binding energies are less sure in proportion. The denser mesh moved 7 of them by 0.03 eV on average (9% of their size, and 0.06 eV at most), and the larger cells moved 10 by 0.04 eV (10%, and 0.14 eV at most).", "host": {"name": "Nb₄N₃", "structure": "Nb₄N₃ type, which is rock salt with ordered vacancies on a quarter of the nitrogen sites", "space_group": "I4/mmm (139)", "r²SCAN lattice constants, Å": [4.396, 4.396, 8.615], "r²SCAN bulk modulus, GPa": 299, "supercell": "112 sites, at least 12.31 Å from their images", "formation energy, eV per atom": {"r²SCAN": -1.13, "PBEsol": -1.17, "RPBE": -0.84, "optB86b-vdW": -1.16}, "r²SCAN mean Bader charges, e": {"Nb": 1.36, "N": -1.82}, "r²SCAN chemical potentials, in eV from the pure elements'": {"Nb-rich (where N vacancies cost nothing)": {"Nb": -0.1, "N": -2.51}, "N-rich (where Nb vacancies cost nothing)": {"Nb": -1.73, "N": -0.34}}}, "values": {"migration barrier, eV": {"r²SCAN": 3.54, "PBEsol": 2.99, "RPBE": 3.14, "optB86b-vdW": 3.09}, "vacancy's formation energy, eV": {"against pure Nb": {"r²SCAN": 1.73, "PBEsol": 2.21, "RPBE": 1.45, "optB86b-vdW": 2.07}, "Nb-rich (where N vacancies cost nothing)": {"r²SCAN": 1.63, "PBEsol": 2.2, "RPBE": 1.37, "optB86b-vdW": 2.05}, "N-rich (where Nb vacancies cost nothing)": {"r²SCAN": 0.0, "PBEsol": 0.16, "RPBE": 0.0, "optB86b-vdW": 0.04}}, "activation energy with equilibrium vacancies, eV": {"Nb-rich (where N vacancies cost nothing)": {"r²SCAN": 4.69, "PBEsol": 4.86, "RPBE": 4.11, "optB86b-vdW": 4.78}, "N-rich (where Nb vacancies cost nothing)": {"r²SCAN": 3.54, "PBEsol": 2.99, "RPBE": 3.14, "optB86b-vdW": 3.09}}, "binding energy of the lowest pair, eV": {"r²SCAN": 0.47, "PBEsol": 0.32, "RPBE": 0.4, "optB86b-vdW": 0.35}, "activation energy at a fixed concentration of vacancies, eV": {"r²SCAN": 3.07, "PBEsol": 2.67, "RPBE": 2.74, "optB86b-vdW": 2.73}, "the path's highest hop that moves the guest": {"in which": "an atom of Nb moves 3.0 Å and the guest moves 1.41 Å", "its top over the lowest pair, eV": {"r²SCAN": 3.18, "PBEsol": 2.85, "RPBE": 2.88, "optB86b-vdW": 2.84}}, "directions": "That barrier is for travel within the (0 0 1) plane or any equivalent. A vacancy that goes further than 5.5 Å from the guest wasn't tried, and might open more directions at that barrier.", "migration barrier in all three dimensions (an upper bound), eV": {"r²SCAN": 4.67, "PBEsol": 4.34, "RPBE": 4.19, "optB86b-vdW": 4.39}, "agreement": "r²SCAN, PBEsol, RPBE and optB86b-vdW put the migration barrier from 2.99 to 3.54 eV, a spread of 16% of r²SCAN's value."}, "rates": {"about": "Each is log₁₀ of a rate in s⁻¹, as ν exp(−E/kT) with that functional's energy. ν is 4 THz, the frequency in a sine-shaped well of the limiting hop's r²SCAN height, length and mass. That leaves out the entropy and the number of equivalent hops, which can add two or more decades, and an error of 0.1 eV is 0.75 decades at 400 °C.", "one pair's passages over the highest saddle": {"100 °C": {"r²SCAN": -35.2, "PBEsol": -27.8, "RPBE": -29.8, "optB86b-vdW": -29.1}, "400 °C": {"r²SCAN": -13.9, "PBEsol": -9.8, "RPBE": -10.9, "optB86b-vdW": -10.5}, "800 °C": {"r²SCAN": -4.0, "PBEsol": -1.4, "RPBE": -2.1, "optB86b-vdW": -1.9}}}, "the lowest form, in r²SCAN": {"form": "The guest lies off the sites, 0.79 Å from the nearest. Empty sites: Nb (0.8 Å from the guest), Nb (3.4 Å from the guest).", "guest's nearest atoms' distances, Å": {"N": [2.44, 2.44, 2.44, 2.44, 3.08], "Nb": [2.72, 2.72, 2.72, 2.72]}, "guest's Bader charge, e": -0.17, "guest's Bader volume, Å³": 17.6, "guest's moment, μB": 0.0, "relaxation volume, Å³": 0.6, "atoms around the guest (x y z from it, Å)": "N -2.27 0.00 -0.88; N 0.00 -2.27 -0.88; N 0.00 2.27 -0.88; N 2.27 0.00 -0.88; Nb -2.38 0.00 1.31; Nb 0.00 -2.38 1.31; Nb 0.00 2.38 1.31; Nb 2.38 0.00 1.31; N 0.00 0.00 -3.08; Nb -2.17 -2.17 -0.96; Nb -2.17 2.17 -0.96; Nb 2.17 -2.17 -0.96; Nb 2.17 2.17 -0.96; N -2.19 -2.19 1.28; N -2.19 2.19 1.28; N 2.19 -2.19 1.28; N 2.19 2.19 1.28"}, "the highest saddle, in r²SCAN": {"on a hop in which": "an atom of Nb moves 3.03 Å", "guest's nearest atoms' distances, Å": {"N": [2.41, 2.43, 2.43], "Nb": [2.79, 2.83, 2.86, 2.89, 3.03, 3.03]}, "guest's Bader charge, e": -0.32, "guest's Bader volume, Å³": 18.1, "guest's moment, μB": 0.0, "relaxation volume, Å³": 0.5, "atoms around the guest (x y z from it, Å)": "N -0.14 -2.35 -0.55; N -0.14 2.37 -0.52; N -0.13 0.00 -2.43; Nb 0.67 -0.15 2.71; Nb -0.14 2.30 1.65; Nb -0.25 -2.36 1.60; Nb -2.30 0.02 1.76; Nb 2.03 -2.21 -0.39; Nb 2.01 2.23 -0.39; Nb 1.94 0.00 -2.60; Nb -2.28 2.26 -0.45; Nb -2.31 -2.25 -0.47; N 1.97 -2.03 1.76; N 2.04 2.05 1.74; Nb -2.21 0.01 -2.60; Nb -0.12 -2.20 -2.68; Nb -0.12 2.20 -2.70"}, "path": {"about": "Energies here are r²SCAN's with the quicker settings, over form A, which is the lowest with the final ones. These hops can be repeated without end, and each round advances the guest by 4.4 Å along [1 0 0] on average.", "forms": {"A": {"energy, eV": 0.0, "form": "The guest lies off the sites, 0.79 Å from the nearest. Empty sites: Nb (0.8 Å from the guest), Nb (3.4 Å from the guest)."}, "B": {"energy, eV": 0.84, "form": "The guest is on a site of Nb, 0.55 Å from its centre. Empty or shared sites: N (2.0 Å from the guest), Nb (3.7 Å from the guest). An atom of N (4.4 Å from the guest) lies off the sites, 2.12 Å from an atom of Nb."}, "C": {"energy, eV": 0.27, "form": "The guest lies off the sites, 1.13 Å from the nearest. Empty or shared sites: Nb (1.1 Å from the guest), N (1.5 Å from the guest), Nb (1.9 Å from the guest). An atom of N (3.1 Å from the guest) lies off the sites, 2.1 Å from an atom of Nb."}, "D": {"energy, eV": 0.26, "form": "The guest lies off the sites, 1.39 Å from the nearest. Empty sites: Nb (1.4 Å from the guest), Nb (1.8 Å from the guest)."}, "E": {"energy, eV": 0.7, "form": "The guest lies off the sites, 0.72 Å from the nearest. Empty or shared sites: Nb (0.7 Å from the guest), N (1.5 Å from the guest), Nb (2.4 Å from the guest). An atom of N (4.3 Å from the guest) lies off the sites, 2.13 Å from an atom of Nb."}, "F": {"energy, eV": 0.96, "form": "The guest is on a site of Nb, 0.57 Å from its centre. Empty or shared sites: N (1.6 Å from the guest), Nb (3.7 Å from the guest). An atom of N (4.3 Å from the guest) lies off the sites, 2.09 Å from an atom of Nb."}}, "hops": [{"from": "A", "to": "B", "in which": "an atom of N moves 3.05 Å", "top, eV": 2.97}, {"from": "B", "to": "C", "in which": "an atom of Nb moves 3.0 Å and the guest moves 1.41 Å", "top, eV": 3.14}, {"from": "C", "to": "D", "in which": "an atom of N moves 3.1 Å", "top, eV": 2.89}, {"from": "D", "to": "E", "in which": "an atom of N moves 3.06 Å and the guest moves 1.36 Å", "top, eV": 2.74}, {"from": "E", "to": "F", "in which": "an atom of Nb moves 3.03 Å", "top, eV": 3.48}, {"from": "F", "to": "E", "in which": "an atom of Nb moves 3.03 Å", "top, eV": 3.48}, {"from": "E", "to": "D", "in which": "an atom of N moves 3.06 Å and the guest moves 1.36 Å", "top, eV": 2.74}, {"from": "D", "to": "C", "in which": "an atom of N moves 3.1 Å", "top, eV": 2.89}, {"from": "C", "to": "B", "in which": "an atom of Nb moves 3.0 Å and the guest moves 1.41 Å", "top, eV": 3.14}, {"from": "B", "to": "A", "in which": "an atom of N moves 3.05 Å", "top, eV": 2.97}]}, "run_times": ["r²SCAN relaxation of the perfect supercell, in our DFT code (112 atoms): 61 s on 16 vCPUs (AMD EPYC).", "r²SCAN single points at the full cutoff, on the fine mesh with a search for lower electronic states, and on the coarse mesh, in our DFT code, 3 runs (111 to 112 atoms): 877 to 4,360 s each on 16 vCPUs (AMD EPYC, Intel Xeon).", "single points in PBEsol, RPBE, optB86b-vdW, in our DFT code, 3 runs (111 to 112 atoms): 123 to 486 s each on 8 vCPUs (AMD EPYC, Intel Xeon).", "relaxations of a reference crystal or molecule in each functional, in our DFT code, 8 runs (1 to 7 atoms): 7 to 106 s each on 8 vCPUs (AMD EPYC).", "a search for forms and paths with the learned potential PET-OMat-S 1.0, which only proposes structures (111 atoms): 1,033 s on 8 vCPUs (Intel Xeon).", "a stretch of the search for the lowest path, which is many r²SCAN relaxations and elastic bands, in our DFT code, 4 runs (111 atoms): 1,194 to 2,940 s each on 16 vCPUs (AMD EPYC, Intel Xeon).", "a search for forms and paths with the learned potential PET-MAD-S 1.6, which only proposes structures (111 atoms): 1,416 s on 8 vCPUs (Intel Xeon).", "a stretch of the search for the lowest path, which is many r²SCAN relaxations and elastic bands, in our DFT code (111 atoms): 519 s on one H100.", "r²SCAN single points at the full cutoff, on the fine mesh with a search for lower electronic states, and on the coarse mesh, in our DFT code, 4 runs (111 atoms): 47 to 80 s each on one H100.", "single points in PBEsol, RPBE, optB86b-vdW, in our DFT code (111 atoms): 58 s on one H100.", "single points in HSE06, in our DFT code (111 atoms): 101 s on one H100.", "a search for single sites' forms with the learned potential PET-OMat-S 1.0, which only proposes structures, 2 runs (111 to 112 atoms): 125 to 933 s each on 4 vCPUs (AMD EPYC, Intel Xeon).", "r²SCAN relaxations of one site, in our DFT code, 2 runs (111 to 112 atoms): 182 to 590 s each on 8 vCPUs (AMD EPYC)."]}